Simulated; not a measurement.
{"formula": "Rb3NaTe2", "space_group": "Ibam", "property": "band gap", "method": {"name": "HSE06, without phonons or spin–orbit coupling, but for the values that name the coupling", "program": "dft", "known_error": "In our tests on 150 semiconductors to which it gave 1 to 4 eV, HSE06 missed the measured gap by 0.3 eV on average, and was up to about 1 eV too narrow in ionic ones."}, "notes": ["The change that spin–orbit coupling makes to the gap is from HSE06 made self-consistent with it.", "In our tests on 16 gaps under 4 eV, HSE06 with the coupling was 0.2 eV narrower than measured on average, and it can be 1 eV narrower in an ionic crystal."], "structure": {"cell": {"a": 7.969, "b": 17.207, "c": 7.384}, "sites": [["Rb", "4a", 0, 0, 0.25], ["Rb", "8j", 0.2246, 0.322, 0], ["Na", "4b", 0.5, 0, 0.25], ["Te", "8j", 0.2152, 0.6141, 0]], "relaxed_in": "r²SCAN+rVV10", "starting_structure": "a calculated one from the Alexandria database"}, "values": {"band_gap_eV": 2.66, "gap_type": "direct", "valence_top_at": "Γ", "conduction_bottom_at": "Γ", "least_direct_gap_eV": 2.66, "band_gap_with_spin_orbit_eV": 2.45, "gap_type_with_spin_orbit": "indirect, but nearly direct", "least_direct_gap_with_spin_orbit_eV": 2.47}, "ground_state": {"method": "r²SCAN+rVV10", "program": "dft", "energy_above_hull_meV_per_atom": 42, "band_gap_eV": 2.31, "band_gap_with_spin_orbit_eV": 2.14, "magnetic_order": "none"}, "run_times": {"this_property": ["HSE06 single point with band energies, 2 runs (12 atoms): 11 s (9 k-points, bands at 1 k-point) and 38 s (3×3×3 k-mesh, bands at 6 k-points) on 16 vCPUs (Intel Xeon).", "HSE06+SOC single point with band energies (12 atoms, 9 k-points, bands at 1 k-point): 38 s on 32 vCPUs (Intel Xeon).", "Together these used 33 vCPU-minutes."]}}